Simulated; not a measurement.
{"series": "Monolayers of α-In₂Se₃'s type, with S–X–Se–In–S from the bottom", "what_changes": "the element X", "about": "These values are gathered from the members' own records, and the series may have further members that aren't given here. A pair of members is compared in the methods that have both. The methods disagree on it if two put it in opposite orders, each by more than any stated margin, and it's otherwise too close to tell if one is within that margin. Signs are counted likewise. A percentage is null where the mean size is within the margin. Agreement between methods doesn't show that they're right.", "quantities": [{"quantity": "the size of the polarisation, in pC/m", "methods_and_checks": ["Plane-wave PAW DFT in VASP, for free-standing layers with static nuclei, each in its method's own structure. Any values in HSE06 or the RPA are instead single points on the r²SCAN+rVV10 structures. Each layer's type of structure is assumed, and it may never have been made in that form. The cell is hexagonal, with 5 atoms. In the polar form the planes are stacked as AbBcA from the bottom, so that the lower metal is fourfold and the upper one sixfold, and reversal swaps those. The polar shift is the middle anion's height over the metals' mean. A metal counts as sixfold if its second distance to that anion is under 1.38 times its first, unless both metals' are over 1.3 times and they have slid over 0.3 of the lattice constant from the stacking AbCaB. The barrier is the top of the path over the polar form, with that form's lattice held. Polarisations, energies and gaps weren't checked against measurements. r²SCAN+rVV10's polar displacements are 21% off those measured in bulk crystals."], "members": [{"member": "AlInS₂Se (S–Al–Se–In–S from the bottom)", "note": "In r²SCAN+rVV10, r²SCAN, PBEsol and LDA another form lies lower. In PBEsol and LDA its path has a deeper well, and so a climb that is greater than the barrier. Its two polarities differ, and r²SCAN+rVV10's barrier back is 38 meV.", "r²SCAN+rVV10": 16.72, "r²SCAN": 16.54, "PBEsol": 14.89, "LDA": 15.2, "HSE06": 16.84}, {"member": "GaInS₂Se (S–Ga–Se–In–S from the bottom)", "note": "In r²SCAN+rVV10 and r²SCAN another form lies lower. Its two polarities differ, and r²SCAN+rVV10's barrier back is 7 meV. In r²SCAN+rVV10 and r²SCAN its energies are single points with 18×18 k-points, which is finer than in most cases.", "r²SCAN+rVV10": 13.79, "r²SCAN": 13.54, "PBEsol": 12.4, "LDA": 12.71, "HSE06": 14.32}, {"member": "In₂S₂Se (S–In–Se–In–S from the bottom)", "note": "In r²SCAN+rVV10, r²SCAN, PBEsol and LDA another form lies lower. In r²SCAN+rVV10, r²SCAN, PBEsol and LDA its path has a deeper well, and so a climb that is greater than the barrier. In PBEsol and LDA its energies are single points with 18×18 k-points, which is finer than in most cases.", "r²SCAN+rVV10": 13.01, "r²SCAN": 12.92, "PBEsol": 11.76, "LDA": 11.99, "HSE06": 13.4}], "agreement": {"margin": 0.1, "all methods": {"on_each_member's_sign": {"agree": 3, "disagree": 0}, "on_each_pair's_order": {"agree": 3, "disagree": 0}}, "r²SCAN against r²SCAN+rVV10": {"on_each_member's_sign": {"agree": 3, "disagree": 0}, "on_each_pair's_order": {"agree": 3, "disagree": 0}, "mean_difference": -0.173, "mean_absolute_difference_as_percent_of_the_mean_size": 1.2, "mean_absolute_difference_in_changes_between_members_as_percent_of_their_mean_size": 4.3}, "PBEsol against r²SCAN+rVV10": {"on_each_member's_sign": {"agree": 3, "disagree": 0}, "on_each_pair's_order": {"agree": 3, "disagree": 0}, "mean_difference": -1.49, "mean_absolute_difference_as_percent_of_the_mean_size": 10.3, "mean_absolute_difference_in_changes_between_members_as_percent_of_their_mean_size": 15.6}, "LDA against r²SCAN+rVV10": {"on_each_member's_sign": {"agree": 3, "disagree": 0}, "on_each_pair's_order": {"agree": 3, "disagree": 0}, "mean_difference": -1.21, "mean_absolute_difference_as_percent_of_the_mean_size": 8.3, "mean_absolute_difference_in_changes_between_members_as_percent_of_their_mean_size": 13.5}, "HSE06 against r²SCAN+rVV10": {"on_each_member's_sign": {"agree": 3, "disagree": 0}, "on_each_pair's_order": {"agree": 3, "disagree": 0}, "mean_difference": 0.347, "mean_absolute_difference_as_percent_of_the_mean_size": 2.4, "mean_absolute_difference_in_changes_between_members_as_percent_of_their_mean_size": 11.1}}}, {"quantity": "the barrier to uniform reversal with the lattice held, in meV per cell", "methods_and_checks": ["Plane-wave PAW DFT in VASP, for free-standing layers with static nuclei, each in its method's own structure. Any values in HSE06 or the RPA are instead single points on the r²SCAN+rVV10 structures. Each layer's type of structure is assumed, and it may never have been made in that form. The cell is hexagonal, with 5 atoms. In the polar form the planes are stacked as AbBcA from the bottom, so that the lower metal is fourfold and the upper one sixfold, and reversal swaps those. The polar shift is the middle anion's height over the metals' mean. A metal counts as sixfold if its second distance to that anion is under 1.38 times its first, unless both metals' are over 1.3 times and they have slid over 0.3 of the lattice constant from the stacking AbCaB. The barrier is the top of the path over the polar form, with that form's lattice held. Polarisations, energies and gaps weren't checked against measurements. r²SCAN+rVV10's polar displacements are 21% off those measured in bulk crystals."], "members": [{"member": "AlInS₂Se (S–Al–Se–In–S from the bottom)", "note": "In r²SCAN+rVV10, r²SCAN, PBEsol and LDA another form lies lower. In PBEsol and LDA its path has a deeper well, and so a climb that is greater than the barrier. Its two polarities differ, and r²SCAN+rVV10's barrier back is 38 meV.", "r²SCAN+rVV10": 186.82, "r²SCAN": 204.22, "PBEsol": 23.3, "LDA": 20.99, "HSE06": 126.77}, {"member": "GaInS₂Se (S–Ga–Se–In–S from the bottom)", "note": "In r²SCAN+rVV10 and r²SCAN another form lies lower. Its two polarities differ, and r²SCAN+rVV10's barrier back is 7 meV. In r²SCAN+rVV10 and r²SCAN its energies are single points with 18×18 k-points, which is finer than in most cases.", "r²SCAN+rVV10": 427.2, "r²SCAN": 438.63, "PBEsol": 323.1, "LDA": 326.21, "HSE06": 391.86}, {"member": "In₂S₂Se (S–In–Se–In–S from the bottom)", "note": "In r²SCAN+rVV10, r²SCAN, PBEsol and LDA another form lies lower. In r²SCAN+rVV10, r²SCAN, PBEsol and LDA its path has a deeper well, and so a climb that is greater than the barrier. In PBEsol and LDA its energies are single points with 18×18 k-points, which is finer than in most cases.", "r²SCAN+rVV10": 15.68, "r²SCAN": 27.53, "PBEsol": 17.55, "LDA": 16.99, "HSE06": 32.13}], "agreement": {"margin": 0.5, "all methods": {"on_each_member's_sign": {"agree": 3, "disagree": 0}, "on_each_pair's_order": {"agree": 3, "disagree": 0}}, "r²SCAN against r²SCAN+rVV10": {"on_each_member's_sign": {"agree": 3, "disagree": 0}, "on_each_pair's_order": {"agree": 3, "disagree": 0}, "mean_difference": 13.6, "mean_absolute_difference_as_percent_of_the_mean_size": 6.5, "mean_absolute_difference_in_changes_between_members_as_percent_of_their_mean_size": 1.5}, "PBEsol against r²SCAN+rVV10": {"on_each_member's_sign": {"agree": 3, "disagree": 0}, "on_each_pair's_order": {"agree": 3, "disagree": 0}, "mean_difference": -88.6, "mean_absolute_difference_as_percent_of_the_mean_size": 42.8, "mean_absolute_difference_in_changes_between_members_as_percent_of_their_mean_size": 40.2}, "LDA against r²SCAN+rVV10": {"on_each_member's_sign": {"agree": 3, "disagree": 0}, "on_each_pair's_order": {"agree": 3, "disagree": 0}, "mean_difference": -88.5, "mean_absolute_difference_as_percent_of_the_mean_size": 42.6, "mean_absolute_difference_in_changes_between_members_as_percent_of_their_mean_size": 40.6}, "HSE06 against r²SCAN+rVV10": {"on_each_member's_sign": {"agree": 3, "disagree": 0}, "on_each_pair's_order": {"agree": 3, "disagree": 0}, "mean_difference": -26.3, "mean_absolute_difference_as_percent_of_the_mean_size": 17.8, "mean_absolute_difference_in_changes_between_members_as_percent_of_their_mean_size": 18.6}}}, {"quantity": "the energy with sixfold metals and the middle anion centred (AbCaB) over the polar form's, on that form's lattice, in meV per cell", "methods_and_checks": ["Plane-wave PAW DFT in VASP, for free-standing layers with static nuclei, each in its method's own structure. Any values in HSE06 or the RPA are instead single points on the r²SCAN+rVV10 structures. Each layer's type of structure is assumed, and it may never have been made in that form. The cell is hexagonal, with 5 atoms. In the polar form the planes are stacked as AbBcA from the bottom, so that the lower metal is fourfold and the upper one sixfold, and reversal swaps those. The polar shift is the middle anion's height over the metals' mean. A metal counts as sixfold if its second distance to that anion is under 1.38 times its first, unless both metals' are over 1.3 times and they have slid over 0.3 of the lattice constant from the stacking AbCaB. The barrier is the top of the path over the polar form, with that form's lattice held. Polarisations, energies and gaps weren't checked against measurements. r²SCAN+rVV10's polar displacements are 21% off those measured in bulk crystals."], "members": [{"member": "AlInS₂Se (S–Al–Se–In–S from the bottom)", "note": "In r²SCAN+rVV10, r²SCAN, PBEsol and LDA another form lies lower. In PBEsol and LDA its path has a deeper well, and so a climb that is greater than the barrier. Its two polarities differ, and r²SCAN+rVV10's barrier back is 38 meV.", "r²SCAN+rVV10": 161.46, "r²SCAN": 211.34, "PBEsol": -21.92, "LDA": -33.93, "HSE06": 166.42}, {"member": "GaInS₂Se (S–Ga–Se–In–S from the bottom)", "note": "In r²SCAN+rVV10 and r²SCAN another form lies lower. Its two polarities differ, and r²SCAN+rVV10's barrier back is 7 meV. In r²SCAN+rVV10 and r²SCAN its energies are single points with 18×18 k-points, which is finer than in most cases.", "r²SCAN+rVV10": 372.3, "r²SCAN": 428.61, "PBEsol": 255.08, "LDA": 239.34, "HSE06": 424.62}, {"member": "In₂S₂Se (S–In–Se–In–S from the bottom)", "note": "In r²SCAN+rVV10, r²SCAN, PBEsol and LDA another form lies lower. In r²SCAN+rVV10, r²SCAN, PBEsol and LDA its path has a deeper well, and so a climb that is greater than the barrier. In PBEsol and LDA its energies are single points with 18×18 k-points, which is finer than in most cases.", "r²SCAN+rVV10": -42.03, "r²SCAN": 15.06, "PBEsol": -59.07, "LDA": -82.17, "HSE06": 60.21}], "agreement": {"margin": 0.5, "all methods": {"on_each_member's_sign": {"agree": 1, "disagree": 2}, "on_each_pair's_order": {"agree": 3, "disagree": 0}}, "r²SCAN against r²SCAN+rVV10": {"on_each_member's_sign": {"agree": 2, "disagree": 1}, "on_each_pair's_order": {"agree": 3, "disagree": 0}, "mean_difference": 54.4, "mean_absolute_difference_as_percent_of_the_mean_size": 28.4, "mean_absolute_difference_in_changes_between_members_as_percent_of_their_mean_size": 1.7}, "PBEsol against r²SCAN+rVV10": {"on_each_member's_sign": {"agree": 2, "disagree": 1}, "on_each_pair's_order": {"agree": 3, "disagree": 0}, "mean_difference": -106.0, "mean_absolute_difference_as_percent_of_the_mean_size": 55.2, "mean_absolute_difference_in_changes_between_members_as_percent_of_their_mean_size": 40.1}, "LDA against r²SCAN+rVV10": {"on_each_member's_sign": {"agree": 2, "disagree": 1}, "on_each_pair's_order": {"agree": 3, "disagree": 0}, "mean_difference": -123.0, "mean_absolute_difference_as_percent_of_the_mean_size": 64.0, "mean_absolute_difference_in_changes_between_members_as_percent_of_their_mean_size": 37.5}, "HSE06 against r²SCAN+rVV10": {"on_each_member's_sign": {"agree": 2, "disagree": 1}, "on_each_pair's_order": {"agree": 3, "disagree": 0}, "mean_difference": 53.2, "mean_absolute_difference_as_percent_of_the_mean_size": 27.7, "mean_absolute_difference_in_changes_between_members_as_percent_of_their_mean_size": 23.5}}}, {"quantity": "the polar shift, in Å", "methods_and_checks": ["Plane-wave PAW DFT in VASP, for free-standing layers with static nuclei, each in its method's own structure. Any values in HSE06 or the RPA are instead single points on the r²SCAN+rVV10 structures. Each layer's type of structure is assumed, and it may never have been made in that form. The cell is hexagonal, with 5 atoms. In the polar form the planes are stacked as AbBcA from the bottom, so that the lower metal is fourfold and the upper one sixfold, and reversal swaps those. The polar shift is the middle anion's height over the metals' mean. A metal counts as sixfold if its second distance to that anion is under 1.38 times its first, unless both metals' are over 1.3 times and they have slid over 0.3 of the lattice constant from the stacking AbCaB. The barrier is the top of the path over the polar form, with that form's lattice held. Polarisations, energies and gaps weren't checked against measurements. r²SCAN+rVV10's polar displacements are 21% off those measured in bulk crystals."], "members": [{"member": "AlInS₂Se (S–Al–Se–In–S from the bottom)", "note": "In r²SCAN+rVV10, r²SCAN, PBEsol and LDA another form lies lower. In PBEsol and LDA its path has a deeper well, and so a climb that is greater than the barrier. Its two polarities differ, and r²SCAN+rVV10's barrier back is 38 meV.", "r²SCAN+rVV10": 0.249, "r²SCAN": 0.249, "PBEsol": 0.265, "LDA": 0.266}, {"member": "GaInS₂Se (S–Ga–Se–In–S from the bottom)", "note": "In r²SCAN+rVV10 and r²SCAN another form lies lower. Its two polarities differ, and r²SCAN+rVV10's barrier back is 7 meV. In r²SCAN+rVV10 and r²SCAN its energies are single points with 18×18 k-points, which is finer than in most cases.", "r²SCAN+rVV10": 0.274, "r²SCAN": 0.275, "PBEsol": 0.288, "LDA": 0.286}, {"member": "In₂S₂Se (S–In–Se–In–S from the bottom)", "note": "In r²SCAN+rVV10, r²SCAN, PBEsol and LDA another form lies lower. In r²SCAN+rVV10, r²SCAN, PBEsol and LDA its path has a deeper well, and so a climb that is greater than the barrier. In PBEsol and LDA its energies are single points with 18×18 k-points, which is finer than in most cases.", "r²SCAN+rVV10": 0.386, "r²SCAN": 0.389, "PBEsol": 0.401, "LDA": 0.399}], "agreement": {"margin": 0.01, "all methods": {"on_each_member's_sign": {"agree": 3, "disagree": 0}, "on_each_pair's_order": {"agree": 3, "disagree": 0}}, "r²SCAN against r²SCAN+rVV10": {"on_each_member's_sign": {"agree": 3, "disagree": 0}, "on_each_pair's_order": {"agree": 3, "disagree": 0}, "mean_difference": 0.00133, "mean_absolute_difference_as_percent_of_the_mean_size": 0.4, "mean_absolute_difference_in_changes_between_members_as_percent_of_their_mean_size": 2.2}, "PBEsol against r²SCAN+rVV10": {"on_each_member's_sign": {"agree": 3, "disagree": 0}, "on_each_pair's_order": {"agree": 3, "disagree": 0}, "mean_difference": 0.015, "mean_absolute_difference_as_percent_of_the_mean_size": 5.0, "mean_absolute_difference_in_changes_between_members_as_percent_of_their_mean_size": 1.5}, "LDA against r²SCAN+rVV10": {"on_each_member's_sign": {"agree": 3, "disagree": 0}, "on_each_pair's_order": {"agree": 3, "disagree": 0}, "mean_difference": 0.014, "mean_absolute_difference_as_percent_of_the_mean_size": 4.6, "mean_absolute_difference_in_changes_between_members_as_percent_of_their_mean_size": 3.6}}}, {"quantity": "the gap, in eV", "methods_and_checks": ["Plane-wave PAW DFT in VASP, for free-standing layers with static nuclei, each in its method's own structure. Any values in HSE06 or the RPA are instead single points on the r²SCAN+rVV10 structures. Each layer's type of structure is assumed, and it may never have been made in that form. The cell is hexagonal, with 5 atoms. In the polar form the planes are stacked as AbBcA from the bottom, so that the lower metal is fourfold and the upper one sixfold, and reversal swaps those. The polar shift is the middle anion's height over the metals' mean. A metal counts as sixfold if its second distance to that anion is under 1.38 times its first, unless both metals' are over 1.3 times and they have slid over 0.3 of the lattice constant from the stacking AbCaB. The barrier is the top of the path over the polar form, with that form's lattice held. Polarisations, energies and gaps weren't checked against measurements. r²SCAN+rVV10's polar displacements are 21% off those measured in bulk crystals."], "members": [{"member": "AlInS₂Se (S–Al–Se–In–S from the bottom)", "note": "In r²SCAN+rVV10, r²SCAN, PBEsol and LDA another form lies lower. In PBEsol and LDA its path has a deeper well, and so a climb that is greater than the barrier. Its two polarities differ, and r²SCAN+rVV10's barrier back is 38 meV.", "r²SCAN+rVV10": 1.626, "r²SCAN": 1.608, "PBEsol": 1.055, "PBEsol with spin–orbit coupling": 0.933, "LDA": 1.054, "HSE06": 1.944}, {"member": "GaInS₂Se (S–Ga–Se–In–S from the bottom)", "note": "In r²SCAN+rVV10 and r²SCAN another form lies lower. Its two polarities differ, and r²SCAN+rVV10's barrier back is 7 meV. In r²SCAN+rVV10 and r²SCAN its energies are single points with 18×18 k-points, which is finer than in most cases.", "r²SCAN+rVV10": 0.85, "r²SCAN": 0.827, "PBEsol": 0.421, "PBEsol with spin–orbit coupling": 0.303, "LDA": 0.394, "HSE06": 1.301}, {"member": "In₂S₂Se (S–In–Se–In–S from the bottom)", "note": "In r²SCAN+rVV10, r²SCAN, PBEsol and LDA another form lies lower. In r²SCAN+rVV10, r²SCAN, PBEsol and LDA its path has a deeper well, and so a climb that is greater than the barrier. In PBEsol and LDA its energies are single points with 18×18 k-points, which is finer than in most cases.", "r²SCAN+rVV10": 1.165, "r²SCAN": 1.149, "PBEsol": 0.748, "PBEsol with spin–orbit coupling": 0.649, "LDA": 0.715, "HSE06": 1.581}], "agreement": {"margin": 0.02, "all methods": {"on_each_member's_sign": {"agree": 3, "disagree": 0}, "on_each_pair's_order": {"agree": 3, "disagree": 0}}, "r²SCAN against r²SCAN+rVV10": {"on_each_member's_sign": {"agree": 3, "disagree": 0}, "on_each_pair's_order": {"agree": 3, "disagree": 0}, "mean_difference": -0.019, "mean_absolute_difference_as_percent_of_the_mean_size": 1.6, "mean_absolute_difference_in_changes_between_members_as_percent_of_their_mean_size": 0.9}, "PBEsol against r²SCAN+rVV10": {"on_each_member's_sign": {"agree": 3, "disagree": 0}, "on_each_pair's_order": {"agree": 3, "disagree": 0}, "mean_difference": -0.472, "mean_absolute_difference_as_percent_of_the_mean_size": 38.9, "mean_absolute_difference_in_changes_between_members_as_percent_of_their_mean_size": 19.8}, "PBEsol with spin–orbit coupling against r²SCAN+rVV10": {"on_each_member's_sign": {"agree": 3, "disagree": 0}, "on_each_pair's_order": {"agree": 3, "disagree": 0}, "mean_difference": -0.585, "mean_absolute_difference_as_percent_of_the_mean_size": 48.2, "mean_absolute_difference_in_changes_between_members_as_percent_of_their_mean_size": 22.8}, "LDA against r²SCAN+rVV10": {"on_each_member's_sign": {"agree": 3, "disagree": 0}, "on_each_pair's_order": {"agree": 3, "disagree": 0}, "mean_difference": -0.493, "mean_absolute_difference_as_percent_of_the_mean_size": 40.6, "mean_absolute_difference_in_changes_between_members_as_percent_of_their_mean_size": 15.7}, "HSE06 against r²SCAN+rVV10": {"on_each_member's_sign": {"agree": 3, "disagree": 0}, "on_each_pair's_order": {"agree": 3, "disagree": 0}, "mean_difference": 0.395, "mean_absolute_difference_as_percent_of_the_mean_size": 32.5, "mean_absolute_difference_in_changes_between_members_as_percent_of_their_mean_size": 17.1}}}]}